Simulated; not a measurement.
{"formula": "Ba3In2Al3", "space_group": "P6_3/mmc", "property": "electric field gradients and quadrupole couplings", "method": {"name": "r²SCAN", "program": "dft", "known_error": "In our tests on 74 crystals, 83 quadrupole couplings of various elements lay typically 10% from the measured ones, and within 25% four times in five, though small ones can be far off."}, "notes": ["The gradients are for atoms at rest. Vzz is the tensor's principal value of largest size. A coupling is the size of eQVzz/h, for the isotope's tabulated quadrupole moment Q (Stone, IAEA, INDC(NDS)-0833, 2021). A site's number counts its element's sites in the structure's order.", "Spin–orbit coupling is left out, which can move the gradients at and beside In. In our tests it moved some heavy elements' by next to nothing, and Bi's in Bi₂Se₃ by over half."], "caution": "Some of these results are doubtful; see the notes after them.", "structure": {"cell": {"a": 6.153, "c": 15.094}, "sites": [["Ba", "2a", 0, 0, 0], ["Ba", "4f", "1/3", "2/3", 0.1288], ["In", "4f", "1/3", "2/3", 0.6104], ["Al", "6h", 0.8495, 0.699, 0.25]], "relaxed_in": "r²SCAN", "starting_structure": "a guess, made by putting other elements into another crystal's structure, and relaxing or resizing it with learned potentials"}, "values": {"sites": {"Ba1": {"Vzz_1e21_V_per_m2": -2.47, "asymmetry": 0.0, "isotope": "137Ba", "quadrupole_coupling_size_MHz": 14.1, "highest_NQR_line_MHz": 7.05}, "Ba2": {"Vzz_1e21_V_per_m2": 5.29, "asymmetry": 0.0, "isotope": "137Ba", "quadrupole_coupling_size_MHz": 30.2, "highest_NQR_line_MHz": 15.1}, "In": {"Vzz_1e21_V_per_m2": -2.32, "asymmetry": 0.0, "isotope": "115In", "quadrupole_coupling_size_MHz": 43.3, "highest_NQR_line_MHz": 7.21}, "Al": {"Vzz_1e21_V_per_m2": 0.78, "asymmetry": 0.72, "Vzz_axis": "at right angles to c", "isotope": "27Al", "quadrupole_coupling_size_MHz": 2.77, "highest_NQR_line_MHz": 0.768}}}, "ground_state": {"method": "r²SCAN", "program": "dft", "energy_above_hull_meV_per_atom": 5, "magnetic_order": "none"}, "notes_on_the_results": {"notes": ["By Löwdin's projections, Al's p orbital along the axis of Vzz holds 0.64 electrons, and the two across it 0.74 each on average. These counts move charge from anions to cations, so they compare only between sites with like neighbours, and to about 0.03 electron. In our tests an imbalance of under 0.2 electron followed the gradient poorly.", "At Ba1, Ba2 and In, a coarser mesh of k-points may change the gradient by up to a quarter, or by 0.04 × 10²¹ V/m² where it is small."]}, "run_times": {"this_property": ["r²SCAN single point with electric field gradients, 2 runs (16 atoms): 10 s (605 k-points) and 10 s (256 k-points) on 16 vCPUs (AMD EPYC).", "r²SCAN single point (16 atoms, 256 k-points): 10 s on 16 vCPUs (AMD EPYC).", "Together these used 8.0 vCPU-minutes."]}}